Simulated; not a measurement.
{"material": "amorphous SiO₂/largely crystalline HfO₂ with an oxide layer of 75% Sr and 25% Lu", "family": "dipole layers between amorphous silica and largely crystalline hafnia", "design": {"dopant": "Sr", "codopant": "Lu", "share": 25}, "added_cations_1e14_per_cm2": {"Lu": 1.81, "Sr": 5.44}, "method": "Learned potentials made this structure. NEP89 quenched the two films, and PET-MAD relaxed them, and then, with every mass set to 25 u, melted the middle of the stack at 5000 K, held it at 3200 K for 4.5 ps, cooled it to 1400 K in 9 ps and then to 100 K, and relaxed it. r²SCAN at 500 eV (PAW, Γ point, dipole correction) then relaxed it for up to 12 steps, towards 0.12 eV/Å. Atoms tagged 0 stayed where the potentials put them, and those tagged 2 moved as one body. The undoped stacks' and crystalline oxides' values were calculated beforehand in the DFT code, with the same PAW files. A threshold shift is the vacuum step of a blank, which is the same stack with a layer of HfO₂, less this stack's.", "check_against_measurements": "This method missed its check: for six elements, differences between mean shifts were 0.32 V off, where 0.25 was allowed and predicting no change gives 0.44. That supports a large change's direction, and not its size. The other quantities are unchecked. No measured shift was compared for Lu. Measured with Sr alone, in other stacks: the most negative of five caps of unknown dose (Kirsch et al., Applied Physics Letters, 2008), whose shifts were 0.25 to 0.6 V in size (Sivasubramani et al., VLSI Symposium 2007).", "limits": "There is no silicon channel, gate metal or fixed charge, and the layer was put at the interface by hand. The potentials have no explicit long-range electrostatics. PET-MAD's energies favour large dipoles more than r²SCAN's do, so it probably exaggerates differences between layers. The slab's free faces can set its gap. The melt's height is fixed by an assumed volume for each oxide, which the added thickness mostly repeats.", "note": "This is one small glass. Its step scatters from glass to glass by 0.6 to 1.2 V, depending on the layer, so only the mean of many is a prediction. A state's shares are as the DFT code divides it among the atoms, and another division would give other shares.", "zero_of_the_shifts": "The blank only adds HfO₂ to HfO₂, which should shift nothing, yet its vacuum step lies 0.26 ± 0.05 V from that of the stack with no layer, for an unknown cause. So the zero of these shifts is unsure by about that much, and those from the blank were mostly more negative than the measured ones.", "threshold_shift_of_all_cells_V": {"mean": -1.041, "standard_error": 0.085, "cells": 128, "mean_from_the_stack_with_no_layer": -0.776}, "r2SCAN": {"vacuum_step_hafnia_less_silica_eV": 0.78, "slab_gap_eV": 3.405, "highest_filled_state_shares": {"Si": 0.0, "O": 0.95, "Hf": 0.04, "Sr": 0.0, "Lu": 0.01}, "lowest_empty_state_shares": {"Si": 0.27, "O": 0.68, "Hf": 0.0, "Sr": 0.04, "Lu": 0.0}, "threshold_shift_V": -2.613, "largest_force_left_eV_per_angstrom": 0.097, "dopants": {"Lu": {"effective_coordination_number": 4.88, "oxygen_bond_angstrom": 2.188, "share_of_its_oxygens_on_Si": 0.0, "share_of_its_oxygens_on_Hf": 1.0}, "Sr": {"effective_coordination_number": 5.7, "oxygen_bond_angstrom": 2.541, "share_of_its_oxygens_on_Si": 0.57, "share_of_its_oxygens_on_Hf": 0.68}}, "Si_O_Si_bridges": 41, "oxygens_on_one_Si": 14, "O_O_bonds": 0}, "structure_from_the_learned_potentials": {"cell_angstrom": [10.5, 10.5, 29.0], "elements": "Si O O O O Si O Si O O O O O O O O Si O O O O Si Si O Si Si Si Si O O O O O O O O O Si O O O Si Si O O O Si O Si Si Si Si O O Si O O O O O O O Si Si O O Si Si O Si O O Hf O O O Hf O O Hf O Hf Hf Hf O O O Hf Hf Hf O O O O O O O O O O O Hf O Hf Hf O O O Hf Hf O Hf O Hf O O O O O Hf Hf O O O O O Hf O O O O Hf Hf O Hf O O O O O O O Hf Hf Sr O O Sr O Sr O O Lu Sr O Sr O O O Lu Sr", "tags": "11111001100110100000000001110111011111111100100110011011011010110000000121211111112121121212121212212222112111111121222221222111221221112222122211111111111111111", "positions_angstrom": [[1.399, 9.319, 11.215], [5.62, 3.686, 10.884], [8.767, 0.722, 15.213], [1.142, 7.719, 11.126], [4.254, 0.24, 10.395], [8.188, 0.898, 6.798], [1.486, 5.811, 5.149], [4.007, 10.463, 12.03], [1.747, 5.734, 9.646], [5.612, 6.841, 7.145], [10.018, 4.666, 8.408], [8.082, 3.269, 9.854], [2.014, 3.099, 10.711], [2.063, 1.444, 7.769], [8.718, 9.02, 10.413], [3.98, 1.221, 5.82], [5.26, 0.381, 6.391], [0.76, 6.857, 7.464], [5.217, 0.581, 7.992], [10.128, 4.132, 5.902], [8.543, 2.496, 7.124], [6.962, 6.324, 7.944], [1.515, 7.2, 6.058], [6.756, 0.891, 5.986], [4.861, 9.972, 9.1], [1.83, 6.211, 11.218], [9.214, 2.243, 10.402], [8.45, 9.74, 14.686], [9.312, 0.175, 5.824], [3.608, 1.439, 12.537], [7.538, 5.229, 11.741], [0.796, 5.164, 12.032], [3.102, 7.544, 6.272], [0.121, 10.015, 11.925], [5.218, 9.86, 12.883], [2.731, 9.49, 12.107], [6.249, 9.385, 9.682], [0.999, 3.515, 11.82], [1.619, 10.217, 9.854], [10.281, 1.612, 9.281], [6.582, 5.461, 9.25], [5.645, 8.808, 14.096], [1.259, 4.335, 5.862], [4.125, 8.691, 8.407], [3.19, 6.073, 12.005], [7.865, 5.227, 7.078], [2.407, 1.551, 6.139], [8.804, 3.334, 15.346], [8.942, 4.891, 15.747], [0.943, 5.465, 8.285], [9.067, 4.085, 7.157], [7.737, 9.144, 9.113], [6.451, 7.688, 17.406], [0.387, 9.993, 7.688], [9.029, 10.063, 11.634], [9.393, 8.537, 15.167], [1.448, 0.438, 5.443], [6.891, 9.389, 15.064], [2.687, 1.356, 15.136], [7.754, 7.709, 8.377], [8.471, 0.98, 11.12], [8.077, 10.421, 8.143], [7.0, 4.405, 10.483], [2.932, 2.205, 13.786], [0.643, 8.482, 5.505], [5.111, 9.277, 6.066], [0.287, 9.986, 6.065], [4.492, 8.036, 6.95], [2.027, 2.975, 5.405], [0.948, 0.635, 8.689], [1.867, 4.512, 7.365], [1.516, 2.938, 13.32], [8.408, 9.749, 22.313], [0.652, 4.624, 19.311], [4.527, 9.742, 23.799], [1.873, 6.274, 17.356], [5.774, 9.665, 17.172], [4.539, 8.91, 15.309], [9.618, 7.851, 18.088], [6.022, 5.623, 16.868], [5.698, 9.68, 19.297], [4.46, 7.984, 19.733], [0.574, 0.988, 23.41], [8.976, 0.947, 19.242], [7.293, 1.0, 22.029], [9.536, 5.175, 17.233], [1.451, 8.87, 16.978], [5.825, 0.995, 23.423], [0.07, 7.421, 16.416], [3.165, 6.233, 22.318], [3.139, 9.677, 20.193], [1.718, 9.735, 23.837], [3.886, 0.995, 17.907], [4.528, 6.237, 23.8], [5.657, 0.978, 16.044], [1.72, 6.233, 23.837], [3.077, 6.409, 20.07], [6.973, 6.249, 23.851], [1.723, 2.734, 23.836], [8.363, 9.574, 13.021], [4.578, 4.493, 21.835], [0.576, 7.986, 23.414], [4.574, 0.99, 21.838], [0.575, 4.486, 23.413], [2.444, 4.751, 18.514], [3.404, 2.723, 20.15], [4.531, 2.745, 23.792], [7.493, 5.625, 15.475], [4.183, 2.41, 16.313], [9.148, 4.407, 19.155], [3.91, 8.635, 17.849], [4.718, 1.243, 19.79], [2.481, 3.396, 17.024], [7.5, 1.977, 16.38], [9.82, 1.0, 21.826], [6.081, 2.582, 19.655], [9.825, 7.994, 21.83], [4.578, 7.985, 21.841], [9.778, 9.749, 23.784], [5.824, 4.495, 23.425], [8.411, 6.249, 22.318], [5.931, 6.658, 19.987], [7.296, 7.997, 22.033], [6.974, 2.746, 23.845], [6.97, 9.747, 23.842], [4.541, 4.862, 18.32], [5.678, 4.564, 19.888], [8.751, 6.168, 20.176], [2.047, 0.985, 22.022], [9.779, 6.244, 23.792], [8.47, 9.722, 20.172], [8.409, 2.75, 22.314], [3.164, 9.736, 22.32], [8.832, 2.514, 17.788], [3.112, 7.687, 16.187], [10.052, 5.746, 14.895], [9.822, 4.497, 21.829], [2.051, 7.984, 22.028], [7.295, 4.502, 22.034], [2.047, 4.485, 22.023], [8.71, 2.726, 20.233], [9.781, 2.745, 23.786], [5.826, 7.993, 23.427], [3.163, 2.737, 22.315], [8.533, 6.798, 13.176], [4.342, 6.083, 15.826], [0.306, 0.724, 18.533], [0.343, 1.978, 16.28], [6.096, 7.426, 13.486], [0.592, 7.156, 19.922], [7.52, 0.295, 17.711], [10.016, 2.944, 11.602], [2.167, 10.236, 18.371], [3.932, 2.809, 9.604], [1.679, 7.421, 14.907], [5.267, 5.215, 12.937], [7.152, 4.87, 18.51], [3.927, 3.369, 14.345], [5.955, 3.473, 16.404], [7.792, 7.888, 19.228], [1.996, 5.184, 14.463]]}, "structure_after_r2SCAN": {"cell_angstrom": [10.5, 10.5, 29.0], "elements": "Si O O O O Si O Si O O O O O O O O Si O O O O Si Si O Si Si Si Si O O O O O O O O O Si O O O Si Si O O O Si O Si Si Si Si O O Si O O O O O O O Si Si O O Si Si O Si O O Hf O O O Hf O O Hf O Hf Hf Hf O O O Hf Hf Hf O O O O O O O O O O O Hf O Hf Hf O O O Hf Hf O Hf O Hf O O O O O Hf Hf O O O O O Hf O O O O Hf Hf O Hf O O O O O O O Hf Hf Sr O O Sr O Sr O O Lu Sr O Sr O O O Lu Sr", "tags": "11111001100110100000000001110111011111111100100110011011011010110000000121211111112121121212121212212222112111111121222221222111221221112222122211111111111111111", "positions_angstrom": [[1.357, 9.406, 11.25], [5.616, 3.734, 10.919], [8.68, 0.956, 14.98], [1.097, 7.822, 11.111], [4.186, 0.275, 10.315], [8.188, 0.898, 6.798], [1.486, 5.811, 5.149], [3.924, 10.622, 11.946], [1.759, 5.851, 9.6], [5.612, 6.841, 7.145], [10.018, 4.666, 8.408], [8.025, 3.338, 9.729], [1.839, 3.257, 10.54], [2.063, 1.444, 7.769], [8.734, 9.035, 10.381], [3.98, 1.221, 5.82], [5.26, 0.381, 6.391], [0.76, 6.857, 7.464], [5.217, 0.581, 7.992], [10.128, 4.132, 5.902], [8.543, 2.496, 7.124], [6.962, 6.324, 7.944], [1.515, 7.2, 6.058], [6.756, 0.891, 5.986], [4.861, 9.972, 9.1], [1.765, 6.306, 11.177], [9.16, 2.31, 10.268], [8.35, 9.963, 14.518], [9.312, 0.175, 5.824], [3.441, 1.627, 12.279], [7.556, 5.328, 11.639], [0.645, 5.293, 11.879], [3.102, 7.544, 6.272], [0.062, 10.142, 11.891], [5.224, 10.172, 12.732], [2.69, 9.608, 12.132], [6.247, 9.392, 9.688], [0.852, 3.66, 11.685], [1.607, 10.261, 9.867], [10.267, 1.647, 9.2], [6.507, 5.47, 9.214], [5.597, 9.046, 13.888], [1.259, 4.335, 5.862], [4.125, 8.691, 8.407], [3.098, 6.111, 11.991], [7.865, 5.227, 7.078], [2.407, 1.551, 6.139], [8.643, 3.598, 14.982], [8.786, 5.154, 15.378], [0.943, 5.465, 8.285], [9.067, 4.085, 7.157], [7.729, 9.146, 9.104], [6.25, 7.987, 17.113], [0.387, 9.993, 7.688], [8.983, 10.18, 11.528], [9.31, 8.756, 14.905], [1.448, 0.438, 5.443], [6.797, 9.61, 14.911], [2.585, 1.513, 14.905], [7.754, 7.709, 8.377], [8.397, 1.036, 10.916], [8.077, 10.421, 8.143], [6.969, 4.449, 10.455], [2.805, 2.376, 13.574], [0.643, 8.482, 5.505], [5.111, 9.277, 6.066], [0.287, 9.986, 6.065], [4.492, 8.036, 6.95], [2.027, 2.975, 5.405], [0.948, 0.635, 8.689], [1.867, 4.512, 7.365], [1.379, 3.105, 13.172], [8.209, 10.089, 21.937], [0.486, 4.968, 18.954], [4.328, 10.082, 23.423], [1.763, 6.419, 16.935], [5.575, 10.017, 16.871], [4.417, 9.152, 15.009], [9.425, 8.082, 17.739], [5.887, 5.963, 16.562], [5.527, 9.988, 18.995], [4.289, 8.295, 19.383], [0.375, 1.327, 23.034], [8.837, 1.281, 18.913], [7.094, 1.34, 21.654], [9.387, 5.462, 16.86], [1.296, 9.018, 16.736], [5.626, 1.335, 23.047], [-0.066, 7.584, 16.132], [2.966, 6.573, 21.943], [2.946, 9.997, 19.822], [1.52, 10.075, 23.461], [3.847, 1.208, 17.542], [4.329, 6.576, 23.424], [5.546, 1.266, 15.634], [1.521, 6.572, 23.461], [2.889, 6.718, 19.694], [6.774, 6.588, 23.475], [1.524, 3.074, 23.46], [8.213, 9.785, 12.864], [4.379, 4.832, 21.459], [0.377, 8.325, 23.038], [4.375, 1.33, 21.462], [0.376, 4.825, 23.037], [2.313, 4.964, 18.243], [3.211, 3.074, 19.707], [4.332, 3.084, 23.416], [7.338, 5.894, 15.124], [4.102, 2.68, 16.027], [8.991, 4.734, 18.813], [3.741, 8.93, 17.506], [4.572, 1.564, 19.448], [2.365, 3.634, 16.712], [7.364, 2.279, 16.056], [9.622, 1.339, 21.45], [5.908, 2.913, 19.327], [9.626, 8.334, 21.454], [4.379, 8.324, 21.465], [9.579, 10.088, 23.408], [5.625, 4.835, 23.049], [8.212, 6.588, 21.942], [5.767, 6.976, 19.67], [7.097, 8.336, 21.657], [6.775, 3.086, 23.469], [6.771, 10.086, 23.466], [4.402, 5.215, 17.978], [5.531, 4.913, 19.563], [8.579, 6.493, 19.819], [1.848, 1.325, 21.646], [9.58, 6.583, 23.416], [8.32, 10.056, 19.802], [8.21, 3.089, 21.938], [2.965, 10.076, 21.944], [8.721, 2.828, 17.439], [2.969, 7.929, 15.857], [9.918, 5.985, 14.541], [9.623, 4.837, 21.453], [1.852, 8.324, 21.653], [7.096, 4.842, 21.658], [1.848, 4.824, 21.648], [8.525, 3.065, 19.867], [9.582, 3.085, 23.41], [5.628, 8.332, 23.052], [2.964, 3.076, 21.939], [8.497, 7.084, 12.868], [4.231, 6.33, 15.43], [0.149, 1.006, 18.144], [0.19, 2.286, 15.943], [6.051, 7.703, 13.201], [0.427, 7.5, 19.574], [7.315, 0.653, 17.424], [9.897, 3.01, 11.502], [2.025, 10.516, 17.984], [3.884, 2.846, 9.719], [1.562, 7.671, 14.563], [5.267, 5.413, 12.949], [7.005, 5.201, 18.169], [3.816, 3.545, 14.072], [5.831, 3.763, 16.108], [7.614, 8.212, 18.898], [1.91, 5.356, 14.374]]}, "run_times": ["melt and quench of 2 cells with the learned potential PET-MAD, 64 runs (161 atoms): 2,335 to 5,266 s each on 4 vCPUs (AMD EPYC, Intel Xeon).", "r²SCAN relaxation, 128 runs (161 atoms): 110 to 1,275 s each on 16 vCPUs (AMD EPYC, Intel Xeon).", "HSE06 single point, 4 runs (161 atoms): 382 to 676 s each on 16 vCPUs (AMD EPYC)."]}